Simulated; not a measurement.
{"formula": "AgGaP2Se6", "space_group": "P-31c", "property": "band gap", "method": {"name": "HSE06, without phonons or spin–orbit coupling, but for the values that name the coupling", "program": "dft", "known_error": "In our tests on 80 compounds of Cu or Ag, HSE06 missed the measured gap by 0.35 eV on average, and was usually too narrow."}, "notes": ["The remaining notes are on the crystal's structure and ground state.", "A real form can lie above another if it is made at high pressure or temperature. DFT can also misrank two forms, as r²SCAN puts rutile above anatase, and hcp Co above bcc."], "caution": "The crystal's structure or ground state is in some doubt; see the notes after the results.", "structure": {"cell": {"a": 6.372, "c": 13.404}, "sites": [["Ag", "2c", "1/3", "2/3", 0.25], ["Ga", "2a", 0, 0, 0.25], ["P", "4f", "1/3", "2/3", 0.6665], ["Se", "12i", 0.0171, 0.32, 0.6222]], "relaxed_in": "r²SCAN+rVV10", "starting_structure": "a measured one from the Crystallography Open Database"}, "values": {"band_gap_eV": 1.36, "gap_type": "indirect", "valence_top_at": "M", "conduction_bottom_at": "Γ", "least_direct_gap_eV": 1.42, "least_direct_gap_at": "Γ", "band_gap_with_spin_orbit_eV": 1.36}, "measured": ["Measured on AgGaP2Se6 (α, orthorhombic, Pbca): band gap 2.6 eV.", "Measured on AgGaP2Se6 (β, trigonal): band gap 1.91 eV."], "ground_state": {"method": "r²SCAN+rVV10", "program": "dft", "energy_above_hull_meV_per_atom": 6, "band_gap_eV": 0.79, "magnetic_order": "none"}, "notes_on_the_results": {"notes": ["Spin–orbit coupling doesn't change the gap in r²SCAN on this structure, and so is taken not to change HSE06's.", "The remaining notes are on the crystal's structure and ground state.", "The crystal lies 6 meV per atom above another structure of this formula, a measured one (COD 1509346) in space group Pbca."]}, "run_times": {"this_property": ["HSE06 single point with band energies (20 atoms, 48 k-points, bands at 4 k-points): 50 s on 32 vCPUs (AMD EPYC).", "r²SCAN single point, 2 runs (20 atoms): 14 s (32 k-points) and 25 s (108 k-points) on 4 vCPUs (AMD EPYC).", "r²SCAN single point with band energies, 3 runs (20 atoms, 75 k-points): from 13 s (bands at 33 k-points) to 18 s (bands at 54 k-points) on 16 vCPUs (AMD EPYC), summing to 44 s.", "r²SCAN+SOC single point with band energies (20 atoms, 48 k-points, with a search for the band edges over many further k-points): 35 s on 16 vCPUs (AMD EPYC).", "Together these used 50 vCPU-minutes.", "Of these, the runs added for a study of the band edges with spin–orbit coupling (methods run: r²SCAN, r²SCAN+SOC) used 24 vCPU-minutes.", "A calculation may also rest on runs that weren't added for it."]}}